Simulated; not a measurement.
{"formula": "DyCuSi", "space_group": "P6_3/mmc", "property": "Bader charges", "method": {"name": "r²SCAN, with Bader's analysis of the density", "program": "our DFT code", "known_error": "In our tests on ten compounds of lanthanides with 4f in the core, our DFT code's charge on the lanthanide was 0.03 to 0.08 e higher than VASP's, and no other element's differed by more."}, "notes": ["A Bader charge is not an oxidation state: in a salt it's usually smaller, and in an alloy it also counts how the atoms share the space.", "Our own script averages the atoms' charges, and gives any maximum of the density on a bond between two like atoms of a non-metal or metalloid to those atoms.", "Electrons between the atoms, as in an electride, count as an atom's unless the density has a maximum there.", "The remaining notes are on the crystal's structure and ground state.", "Dy is calculated as trivalent, with its 4f electrons held in the core, so their moment and levels are left out. Its PAW file is pslibrary's, regenerated with an added f projector that was set by agreement with VASP."], "caution": "The crystal's structure or ground state is in some doubt; see the notes after the results.", "structure": {"cell": {"a": 4.105, "c": 7.566}, "sites": [["Dy", "2a", 0, 0, 0], ["Cu", "2c", "1/3", "2/3", 0.25], ["Si", "2d", "1/3", "2/3", 0.75]], "relaxed_in": "r²SCAN", "starting_structure": "a measured one from the Crystallography Open Database"}, "values": {"mean_charges_e": {"Dy": 1.63, "Cu": -0.6, "Si": -1.03}, "mean_basin_volumes_Å3": {"Dy": 16.4, "Cu": 16.6, "Si": 22.2}}, "ground_state": {"method": "r²SCAN", "program": "our DFT code", "energy_above_hull_meV_per_atom": 0, "magnetic_order_without_4f_moments": "none"}, "notes_on_the_results": {"notes": ["The remaining notes are on the crystal's structure and ground state.", "Learned potentials relaxed some other structures of this formula and put them higher, and DFT didn't calculate them, so one may still be lower."]}, "run_times": {"this_property": ["Our DFT code, r²SCAN single point with Bader charges (6 atoms, 1,008 k-points): 15 s on 4 vCPUs (AMD EPYC)."]}}